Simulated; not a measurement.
{"material": "amorphous SiO₂/largely crystalline HfO₂ with an oxide layer of 75% Ge and 25% Be", "family": "dipole layers between amorphous silica and largely crystalline hafnia", "design": {"dopant": "Ge", "codopant": "Be", "share": 25}, "added_cations_1e14_per_cm2": {"Be": 1.81, "Ge": 5.44}, "method": "Learned potentials made this structure. NEP89 quenched the two films, and PET-MAD relaxed them, and then, with every mass set to 25 u, melted the middle of the stack at 5000 K, held it at 3200 K for 4.5 ps, cooled it to 1400 K in 9 ps and then to 100 K, and relaxed it. r²SCAN at 500 eV (PAW, Γ point, dipole correction) then relaxed it for up to 12 steps, towards 0.12 eV/Å. Atoms tagged 0 stayed where the potentials put them, and those tagged 2 moved as one body. The undoped stacks' and crystalline oxides' values were calculated beforehand in the DFT code, with the same PAW files. A threshold shift is the vacuum step of a blank, which is the same stack with a layer of HfO₂, less this stack's.", "check_against_measurements": "This method missed its check: for six elements, differences between mean shifts were 0.32 V off, where 0.25 was allowed and predicting no change gives 0.44. That supports a large change's direction, and not its size. The other quantities are unchecked. No measured shift was compared for Be. No measured shift was compared for Ge.", "limits": "There is no silicon channel, gate metal or fixed charge, and the layer was put at the interface by hand. The potentials have no explicit long-range electrostatics. PET-MAD's energies favour large dipoles more than r²SCAN's do, so it probably exaggerates differences between layers. The slab's free faces can set its gap. The melt's height is fixed by an assumed volume for each oxide, which the added thickness mostly repeats.", "note": "This is one small glass. Its step scatters from glass to glass by 0.6 to 1.2 V, depending on the layer, so only the mean of many is a prediction. A state's shares are as the DFT code divides it among the atoms, and another division would give other shares.", "zero_of_the_shifts": "The blank only adds HfO₂ to HfO₂, which should shift nothing, yet its vacuum step lies 0.26 ± 0.05 V from that of the stack with no layer, for an unknown cause. So the zero of these shifts is unsure by about that much, and those from the blank were mostly more negative than the measured ones. This layer's mean shift is negative from the blank and positive from the stack with no layer, so the calculation doesn't show which way it moves a threshold.", "threshold_shift_of_all_cells_V": {"mean": -0.013, "standard_error": 0.083, "cells": 125, "mean_from_the_stack_with_no_layer": 0.26}, "r2SCAN": {"vacuum_step_hafnia_less_silica_eV": -1.397, "slab_gap_eV": 3.848, "highest_filled_state_shares": {"O": 0.94, "Si": 0.03, "Hf": 0.01, "Ge": 0.01, "Be": 0.02}, "lowest_empty_state_shares": {"O": 0.43, "Si": 0.0, "Hf": 0.41, "Ge": 0.16, "Be": 0.0}, "threshold_shift_V": -0.225, "largest_force_left_eV_per_angstrom": 0.164, "dopants": {"Be": {"effective_coordination_number": 3.49, "oxygen_bond_angstrom": 1.578, "share_of_its_oxygens_on_Si": 0.14, "share_of_its_oxygens_on_Hf": 0.71}, "Ge": {"effective_coordination_number": 3.95, "oxygen_bond_angstrom": 1.751, "share_of_its_oxygens_on_Si": 0.36, "share_of_its_oxygens_on_Hf": 0.5}}, "Si_O_Si_bridges": 41, "oxygens_on_one_Si": 14, "O_O_bonds": 0}, "structure_from_the_learned_potentials": {"cell_angstrom": [10.5, 10.5, 29.0], "elements": "O Si O Si O O O Si Si Si Si O O O O O O O Si O O O O O O O O Si Si O O O Si Si Si Si O O O O O Si O Si Si O O Si O O O Si Si Si O O Si O O O O O O O O O O Si Si O O Si O O O O Hf O Hf O Hf O O O O O O O Hf O O O O Hf O Hf Hf Hf Hf Hf O O O O O O O O Hf Hf O O O O O O O O Hf Hf O O Hf O Hf O O Hf O Hf O Hf O O Hf O Hf O Hf Hf O Hf O O O Ge O O O O Be O O O Ge O O O O Ge O Ge O Ge Be Ge", "tags": "1110001101110111100011001101110100101100111100011110000000010000010000011221121111111212211212212211222212111121112221121222222221121121221211221111111111111111111111", "positions_angstrom": [[8.801, 5.609, 13.481], [3.109, 1.617, 11.9], [6.224, 2.853, 9.476], [8.991, 2.382, 6.571], [5.299, 9.043, 7.471], [9.316, 6.219, 5.485], [8.095, 10.17, 19.184], [9.449, 1.431, 11.484], [4.609, 7.704, 8.054], [1.104, 3.542, 11.264], [5.835, 4.279, 10.111], [2.235, 0.478, 11.018], [9.418, 9.768, 7.833], [9.851, 10.355, 11.829], [6.956, 5.377, 9.775], [3.791, 4.844, 13.762], [4.43, 5.042, 9.71], [3.86, 3.095, 8.359], [1.38, 1.75, 6.93], [6.755, 5.609, 5.478], [0.116, 2.356, 10.752], [4.65, 7.749, 9.698], [10.026, 8.776, 5.484], [5.055, 3.831, 6.219], [6.409, 4.608, 14.123], [8.244, 1.336, 10.405], [8.08, 2.36, 7.925], [4.533, 7.615, 11.323], [9.649, 5.894, 11.962], [9.693, 7.51, 12.056], [10.437, 7.407, 7.683], [6.932, 10.09, 13.534], [5.292, 5.45, 6.152], [2.692, 6.386, 6.502], [2.833, 1.117, 9.604], [8.342, 5.941, 9.111], [4.755, 9.089, 11.986], [9.334, 5.623, 10.359], [0.071, 2.704, 6.844], [8.96, 0.892, 5.867], [1.919, 4.194, 9.982], [10.284, 8.249, 16.114], [0.284, 4.715, 12.068], [10.49, 8.888, 11.601], [9.948, 10.167, 6.335], [8.339, 5.241, 7.67], [8.464, 3.611, 5.652], [7.311, 1.702, 9.167], [1.28, 8.946, 16.054], [3.076, 6.972, 11.708], [5.662, 3.908, 11.68], [4.161, 2.634, 6.837], [5.199, 0.071, 7.986], [8.218, 5.172, 6.051], [0.951, 0.298, 6.332], [2.693, 2.35, 6.165], [10.4, 7.28, 6.052], [2.547, 5.174, 7.596], [3.906, 0.121, 8.964], [0.03, 8.687, 9.972], [8.208, 7.57, 8.952], [5.4, 6.366, 7.518], [3.919, 6.022, 5.468], [6.625, 0.3, 8.693], [1.715, 1.569, 8.494], [3.726, 2.191, 10.504], [4.995, 1.237, 6.859], [9.597, 8.398, 8.683], [3.162, 4.442, 8.923], [3.12, 7.67, 7.396], [1.366, 6.71, 5.651], [7.638, 5.427, 14.723], [0.748, 1.116, 17.832], [1.816, 9.814, 23.528], [1.817, 6.316, 23.532], [7.0, 6.603, 15.643], [0.979, 5.903, 18.192], [1.814, 2.813, 23.528], [6.181, 6.533, 17.478], [0.014, 6.793, 19.718], [1.347, 9.608, 18.243], [0.116, 3.129, 14.725], [3.224, 7.521, 14.538], [5.041, 6.36, 19.615], [5.723, 1.029, 17.926], [4.221, 4.566, 21.518], [7.224, 9.721, 16.376], [9.47, 4.572, 21.517], [2.966, 8.065, 23.103], [2.977, 0.023, 17.151], [0.084, 9.885, 19.858], [9.474, 8.064, 21.519], [1.004, 6.286, 13.815], [2.963, 1.064, 23.1], [6.742, 1.067, 21.715], [9.044, 8.251, 19.438], [0.38, 9.814, 21.998], [5.631, 6.316, 22.002], [4.019, 8.219, 19.428], [0.031, 4.992, 14.96], [9.467, 1.07, 21.516], [1.496, 4.566, 21.714], [9.507, 9.818, 23.466], [9.505, 2.818, 23.468], [1.605, 4.942, 16.327], [9.509, 6.316, 23.474], [3.202, 2.441, 18.504], [8.355, 2.953, 19.632], [8.196, 3.658, 17.724], [4.311, 4.453, 19.172], [6.746, 4.567, 21.712], [0.273, 2.817, 19.981], [5.235, 2.8, 19.945], [4.396, 5.124, 17.098], [4.217, 1.065, 21.518], [7.068, 6.315, 23.531], [4.258, 9.817, 23.476], [9.247, 8.646, 14.946], [3.335, 4.384, 15.615], [8.212, 1.066, 23.1], [9.81, 4.623, 18.405], [4.258, 6.313, 23.471], [8.217, 8.065, 23.102], [1.501, 8.065, 21.712], [2.963, 4.563, 23.102], [7.064, 2.818, 23.529], [6.748, 8.064, 21.714], [5.627, 2.817, 22.002], [7.067, 9.814, 23.529], [4.398, 0.99, 19.406], [2.437, 5.037, 19.125], [5.629, 9.815, 22.003], [5.362, 9.674, 19.871], [7.592, 7.277, 18.62], [0.378, 2.816, 21.999], [8.454, 1.621, 17.545], [8.215, 4.566, 23.102], [1.492, 1.065, 21.711], [9.615, 1.301, 19.365], [0.38, 6.317, 22.002], [2.848, 9.934, 19.604], [3.431, 8.779, 16.019], [4.223, 8.071, 21.521], [4.254, 2.815, 23.47], [2.263, 7.744, 18.232], [5.179, 10.142, 13.32], [2.112, 2.823, 12.378], [4.253, 1.117, 12.926], [9.116, 0.905, 15.057], [9.939, 8.803, 17.652], [9.619, 2.066, 14.198], [4.536, 9.859, 14.899], [10.328, 6.654, 16.401], [4.769, 8.066, 17.435], [2.32, 1.691, 17.183], [9.039, 2.182, 12.803], [5.595, 6.627, 12.116], [8.536, 4.536, 15.774], [2.881, 2.477, 15.764], [5.261, 5.073, 12.877], [6.566, 4.626, 18.105], [2.156, 7.377, 13.152], [1.332, 8.808, 12.532], [7.253, 0.289, 17.736], [9.585, 3.94, 19.934], [8.12, 10.052, 14.866]]}, "structure_after_r2SCAN": {"cell_angstrom": [10.5, 10.5, 29.0], "elements": "O Si O Si O O O Si Si Si Si O O O O O O O Si O O O O O O O O Si Si O O O Si Si Si Si O O O O O Si O Si Si O O Si O O O Si Si Si O O Si O O O O O O O O O O Si Si O O Si O O O O Hf O Hf O Hf O O O O O O O Hf O O O O Hf O Hf Hf Hf Hf Hf O O O O O O O O Hf Hf O O O O O O O O Hf Hf O O Hf O Hf O O Hf O Hf O Hf O O Hf O Hf O Hf Hf O Hf O O O Ge O O O O Be O O O Ge O O O O Ge O Ge O Ge Be Ge", "tags": "1110001101110111100011001101110100101100111100011110000000010000010000011221121111111212211212212211222212111121112221121222222221121121221211221111111111111111111111", "positions_angstrom": [[8.775, 5.82, 13.369], [3.04, 1.722, 11.879], [6.21, 2.846, 9.489], [8.991, 2.382, 6.571], [5.299, 9.043, 7.471], [9.316, 6.219, 5.485], [8.034, 10.924, 18.916], [9.463, 1.52, 11.451], [4.609, 7.704, 8.054], [1.065, 3.641, 11.236], [5.847, 4.285, 10.107], [2.221, 0.522, 11.024], [9.418, 9.768, 7.833], [9.89, 10.452, 11.806], [6.969, 5.378, 9.769], [3.787, 5.246, 13.484], [4.433, 5.034, 9.719], [3.86, 3.095, 8.359], [1.38, 1.75, 6.93], [6.755, 5.609, 5.478], [0.082, 2.469, 10.682], [4.667, 7.779, 9.667], [10.026, 8.776, 5.484], [5.055, 3.831, 6.219], [6.395, 4.935, 14.119], [8.237, 1.37, 10.408], [8.08, 2.36, 7.925], [4.655, 7.834, 11.278], [9.64, 5.98, 11.895], [9.789, 7.577, 12.024], [10.437, 7.407, 7.683], [6.963, 10.588, 13.337], [5.292, 5.45, 6.152], [2.692, 6.386, 6.502], [2.836, 1.127, 9.599], [8.342, 5.941, 9.111], [4.989, 9.351, 11.744], [9.367, 5.661, 10.316], [0.071, 2.704, 6.844], [8.96, 0.892, 5.867], [1.908, 4.268, 9.972], [10.226, 8.832, 15.854], [0.281, 4.831, 12.049], [10.525, 8.987, 11.584], [9.948, 10.167, 6.335], [8.339, 5.241, 7.67], [8.464, 3.611, 5.652], [7.306, 1.706, 9.163], [1.158, 9.604, 15.69], [3.184, 7.322, 11.756], [5.754, 4.009, 11.699], [4.161, 2.634, 6.837], [5.199, 0.071, 7.986], [8.218, 5.172, 6.051], [0.951, 0.298, 6.332], [2.693, 2.35, 6.165], [10.4, 7.28, 6.052], [2.547, 5.174, 7.596], [3.906, 0.121, 8.964], [0.043, 8.745, 9.958], [8.208, 7.57, 8.952], [5.4, 6.366, 7.518], [3.919, 6.022, 5.468], [6.625, 0.3, 8.693], [1.715, 1.569, 8.494], [3.689, 2.245, 10.485], [4.995, 1.237, 6.859], [9.597, 8.398, 8.683], [3.162, 4.442, 8.923], [3.12, 7.67, 7.396], [1.366, 6.71, 5.651], [7.588, 5.873, 14.597], [0.701, 1.934, 17.516], [1.726, 10.647, 23.249], [1.727, 7.149, 23.253], [6.96, 7.146, 15.376], [0.855, 6.622, 17.995], [1.725, 3.646, 23.249], [6.089, 7.335, 17.202], [-0.052, 7.578, 19.509], [1.236, 10.445, 17.866], [0.039, 3.401, 14.746], [3.062, 7.677, 14.744], [4.974, 7.201, 19.386], [5.669, 1.824, 17.631], [4.131, 5.399, 21.24], [7.083, 10.339, 16.217], [9.381, 5.404, 21.238], [2.877, 8.897, 22.825], [2.823, 0.783, 16.617], [0.022, 10.699, 19.54], [9.385, 8.896, 21.24], [1.355, 6.142, 13.857], [2.874, 1.897, 22.822], [6.652, 1.899, 21.436], [8.965, 9.026, 19.166], [0.291, 10.647, 21.72], [5.542, 7.148, 21.724], [3.926, 9.047, 19.167], [-0.053, 5.243, 14.988], [9.378, 1.903, 21.237], [1.406, 5.399, 21.435], [9.418, 10.651, 23.188], [9.416, 3.651, 23.189], [1.362, 5.26, 16.436], [9.419, 7.148, 23.195], [3.127, 3.179, 18.161], [8.24, 3.698, 19.492], [7.956, 4.415, 17.662], [4.24, 5.307, 18.906], [6.656, 5.4, 21.434], [0.179, 3.648, 19.692], [5.15, 3.634, 19.664], [4.226, 6.041, 16.83], [4.128, 1.898, 21.239], [6.978, 7.148, 23.252], [4.168, 10.65, 23.197], [9.081, 9.032, 14.732], [3.093, 5.39, 15.348], [8.123, 1.899, 22.821], [9.576, 5.451, 18.244], [4.168, 7.146, 23.193], [8.127, 8.898, 22.823], [1.411, 8.898, 21.433], [2.874, 5.396, 22.823], [6.975, 3.65, 23.25], [6.658, 8.897, 21.435], [5.538, 3.65, 21.723], [6.977, 10.647, 23.25], [4.332, 1.838, 19.119], [2.381, 5.915, 18.946], [5.539, 10.647, 21.724], [5.267, 10.504, 19.606], [7.542, 8.019, 18.335], [0.288, 3.649, 21.72], [8.348, 2.412, 17.322], [8.126, 5.399, 22.823], [1.402, 1.898, 21.433], [9.574, 2.098, 19.091], [0.29, 7.15, 21.724], [2.781, 10.787, 19.17], [3.275, 9.346, 15.881], [4.133, 8.904, 21.242], [4.165, 3.648, 23.192], [2.207, 8.565, 17.876], [5.24, 10.391, 13.121], [2.034, 2.904, 12.352], [4.191, 1.291, 12.911], [9.172, 1.194, 15.087], [9.883, 9.448, 17.369], [9.632, 2.309, 14.177], [4.585, 9.823, 14.587], [10.401, 7.256, 16.133], [4.724, 8.881, 17.25], [2.271, 2.512, 16.767], [9.091, 2.304, 12.764], [5.719, 6.832, 12.024], [8.473, 5.081, 15.724], [2.926, 3.385, 15.441], [5.33, 5.279, 12.777], [6.334, 5.436, 17.909], [2.217, 7.511, 13.184], [1.292, 8.895, 12.627], [7.182, 1.038, 17.478], [9.457, 4.741, 19.711], [8.049, 10.483, 14.723]]}, "run_times": ["melt and quench of 2 cells with the learned potential PET-MAD, 64 runs (166 atoms): 2,776 to 7,722 s each on 4 vCPUs (AMD EPYC, Intel Xeon).", "r²SCAN relaxation, 128 runs (166 atoms): 108 to 814 s each on 16 vCPUs (AMD EPYC, Intel Xeon).", "HSE06 single point, 4 runs (166 atoms): 473 to 689 s each on 16 vCPUs (AMD EPYC)."]}